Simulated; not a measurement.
{"formula": "ScP3O9", "space_group": "Cc", "property": "lattice thermal conductivity", "of": {"temperature_K": 300}, "method": {"name": "the phonons' Boltzmann equation with three-phonon, four-phonon and isotope scattering, and wave-like tunnelling between branches, on forces from r²SCAN", "program": "The DFT code, and phono3py 4.13, with our own scripts for the force constants, the four-phonon rates and the isotopes' scattering", "known_error": "In our test of r²SCAN near 300 K on 44 crystals that are bonded in three dimensions, it lay typically 13% above single crystals' measured values and 50% above polycrystals', and one in ten was off by a factor of 2. Our first tests had four-phonon rates from the quartic constants alone. With this record's method, on r²SCAN's or r²SCAN+rVV10's forces from the DFT code, 68 crystals' conductivities near 300 K lay a median of 12% above their measured values, and missed them by a factor of 1.3 on average. Most of those have no molecular ion."}, "notes": ["The crystal is taken as perfectly ordered, and any mixing of its elements on one kind of site, as in a solid solution, would usually lower the conductivity, and greatly if their masses differ widely.", "The conductivity is a mean over directions, for the perfect lattice as it is at 0 K, whether or not that survives to this temperature.", "The force constants were fitted to the forces in 142 randomly displaced supercells, with Born charges found by perturbation theory with r²SCAN.", "The strongest bonds set the cubic forces' share, which says little of a loosely held atom.", "The carriers' medians are weighted by the heat that each mode carries, and that of the free path needn't be the product of the other two. These medians follow whichever modes still carry the heat, so more scattering can raise them.", "Branches are counted from the lowest at each wavevector.", "The phonons' mesh has 210 wavevectors, and a listed mode's share of the heat is that of all its equivalent wavevectors together. The modes nearest Γ also stand for the longer waves that the mesh misses, so their shares, and those of the lowest frequencies, depend on the mesh.", "Tunnelling between branches is in the conductivity, and is left out of the shares of the heat and of the medians.", "An element's sites are numbered in the order in which the structure lists them.", "Wavevectors q are in the reciprocal axes of the conventional cell.", "The remaining notes are on the crystal's structure and ground state.", "The gap in r²SCAN is typically 20 to 30% too narrow, by our tests."], "caution": "The crystal's structure or ground state is in some doubt; see the notes after the results.", "structure": {"cell": {"a": 13.619, "b": 6.569, "c": 9.718, "beta": 127.13}, "sites": [["Sc", "4a", 0, 0.2358, 0], ["P", "4a", 0.1439, 0.1044, 0.829], ["P", "4a", 0.2417, 0.4329, 0.7285], ["P", "4a", 0.3543, 0.0851, 0.6691], ["O", "4a", 0.0397, 0.1228, 0.8393], ["O", "4a", 0.1285, 0.0444, 0.2018], ["O", "4a", 0.1536, 0.4182, 0.0952], ["O", "4a", 0.1709, 0.323, 0.7908], ["O", "4a", 0.2599, 0.2615, 0.6295], ["O", "4a", 0.2692, 0.067, 0.0145], ["O", "4a", 0.3621, 0.4905, 0.3824], ["O", "4a", 0.3974, 0.0217, 0.3318], ["O", "4a", 0.4488, 0.1678, 0.653]], "relaxed_in": "r²SCAN", "starting_structure": "a calculated one from the Materials Cloud three-dimensional crystals database, as copied in the data set Massive Atomic Diversity"}, "values": {"conductivity_W_per_m_K": 2.1, "conductivity_by_axis_W_per_m_K": {"a": 2.4, "b": 2.1, "c": 2.3}, "principal_conductivities_W_per_m_K": [1.9, 2.1, 2.4], "isotopically_pure_conductivity_W_per_m_K": 2.1, "conductivity_in_100_nm_grains_W_per_m_K": 1.7, "conductivity_by_axis_within_one_100_nm_grain_W_per_m_K": {"a": 1.9, "b": 1.7, "c": 1.9}, "frequency_below_which_heat_is_carried_in_100_nm_grains_cm-1": {"50%": 64, "90%": 344}, "percent_of_heat_by_the_lowest_three_branches_in_100_nm_grains": 56, "lattice_thermal_diffusivity_mm2_per_s": 1.1, "isochoric_heat_capacity_MJ_per_m3_K": 1.93, "heat_carriers": {"median_free_path_nm": null, "median_speed_km_per_s": 2.7, "median_lifetime_ps": null, "percent_of_heat_capacity_that_carries_half_the_heat": null}, "frequency_below_which_heat_is_carried_cm-1": {"50%": 53, "90%": 281}, "percent_of_heat_by_frequency_cm-1": {"0 to 50": 46, "50 to 100": 27, "100 to 150": 9, "150 to 200": 4, "200 to 250": 2, "250 to 300": 2, "300 to 350": 2, "350 to 400": 1, "400 to 450": 1, "over 450": 5}, "percent_of_heat_by_branch": {"1": 22, "2": 24, "3": 19, "4": 3, "5": 3, "6": 2, "7 to 78": 26}, "modes_that_carry_the_most_heat": [{"branch": 3, "at": "q = (0, 0, 1/5)", "equivalent_wavevectors": 2, "frequency_cm-1": 44, "speed_km_per_s": 4.7, "lifetime_ps": null, "percent_of_heat": null}, {"branch": 3, "at": "q = (0, 1/7, 0)", "equivalent_wavevectors": 2, "frequency_cm-1": 43, "speed_km_per_s": 5.5, "lifetime_ps": null, "percent_of_heat": null}, {"branch": 2, "at": "q = (0, 0, 1/5)", "equivalent_wavevectors": 2, "frequency_cm-1": 32, "speed_km_per_s": 3.7, "lifetime_ps": null, "percent_of_heat": null}, {"branch": 3, "at": "q = (1/3, 0, −1/5)", "equivalent_wavevectors": 2, "frequency_cm-1": 55, "speed_km_per_s": 5.2, "lifetime_ps": null, "percent_of_heat": null}, {"branch": 2, "at": "q = (0, 1/7, 0)", "equivalent_wavevectors": 2, "frequency_cm-1": 32, "speed_km_per_s": 4.1, "lifetime_ps": null, "percent_of_heat": null}, {"branch": 1, "at": "q = (0, 1/7, 0)", "equivalent_wavevectors": 2, "frequency_cm-1": 27, "speed_km_per_s": 3.7, "lifetime_ps": null, "percent_of_heat": null}, {"branch": 1, "at": "q = (1/3, 0, −1/5)", "equivalent_wavevectors": 2, "frequency_cm-1": 29, "speed_km_per_s": 3.1, "lifetime_ps": null, "percent_of_heat": null}, {"branch": 2, "at": "q = (1/3, 1/7, −1/5)", "equivalent_wavevectors": 4, "frequency_cm-1": 42, "speed_km_per_s": 3.4, "lifetime_ps": null, "percent_of_heat": null}], "heat_capacity_weighted_anharmonic_linewidth_percent_of_frequency": 2.3, "cubic_forces_at_classical_thermal_displacements_percent_of_harmonic": 13, "four_phonon_percent_of_heat_carrying_phonons_scattering": 9, "tunnelling_percent_of_conductivity": 22}, "ground_state": {"method": "r²SCAN", "program": "dft", "energy_above_hull_meV_per_atom": 8, "magnetic_order": "none"}, "notes_on_the_results": {"notes": ["The isotopes' scattering is by Tamura's formula, with each atom's density of modes from our own sum over 12,820 wavevectors, in place of phono3py's widths.", "The four-phonon rates are our own sum of the golden rule. Beside the quartic constants, their amplitude has the cubic ones in second order, which cancel much of the quartic term where stiff bonds swing.", "Resonances, which the three-phonon rates already count, are subtracted from the four-phonon ones, and a rate that then falls below zero is set to zero.", "The direction of the lowest principal value lies 23° from the normal to a and b.", "The conductivity along a may not be converged, since the mesh of phonons has no more wavevectors along a than the coarser one that checks it.", "In a piezoelectric crystal single modes' lifetimes are sensitive to the dynamical quadrupoles, which are left out. So the listed modes have no lifetimes or shares of the heat, and only the speed is given for the carriers.", "The conductivity would be 8% higher without four-phonon scattering, and unchanged in the relaxation-time approximation.", "Our own correction for the longest sound waves, which phono3py's mesh samples poorly, gives 15% of the conductivity.", "The grains' walls are taken to scatter every phonon. The conductivity in grains includes 0.47 W/(m K) of tunnelling, which was calculated again with the walls' scattering added to the modes' widths. The values by axis within one grain include tunnelling.", "Tunnelling isn't calculated again for the mean values without four-phonon scattering and with one isotope of each element, but is held at 0.47 W/(m K).", "By the fitted force constants, the lowest optical mode at Γ is 75 cm⁻¹, with 82% of its kinetic energy on O (23% on O6 and 18% on O1) and 12% on P; and the lowest mode of the waves that double the cell, at q = (0, 0, 1/2), is 55 cm⁻¹, with 67% of its kinetic energy on O (13% on O3) and 24% on P (12% on P2). A mode can be low because its atoms are heavy, so these shares needn't show which atom is held most loosely.", "A separate calculation of its harmonic spectrum, by frozen waves, found no imaginary mode at its own wavevectors.", "The remaining notes are on the crystal's structure and ground state.", "The crystal lies 8 meV per atom above another structure of this formula, one from the Materials Project in space group I-43d."]}, "run_times": {"this_property": ["Drawing of randomly displaced supercells: 7 s on 4 vCPUs (Intel Xeon).", "r²SCAN single point, 138 runs: from 5 s (104 atoms, 2 k-points) to 29 s (130 atoms, 6 k-points) on 16 vCPUs (AMD EPYC), summing to 27 min.", "r²SCAN single point, 8 runs (78 atoms, 2 k-points): 15 to 20 s each on 4 vCPUs (AMD EPYC), summing to 2.4 min.", "r²SCAN DFPT permittivity and Born charges with their ground state (26 atoms, 36 k-points, further k-points of its own for the field's response): 16 s on 16 vCPUs (AMD EPYC).", "phono3py and our own script, phonon Boltzmann transport with three-phonon scattering and randomly sampled four-phonon processes, after a fit of force constants to given forces (26 atoms, 210 three-phonon q-points): 30 min on 16 vCPUs (AMD EPYC).", "Together these used 15 vCPU-hours."]}}